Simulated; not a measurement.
{"formula": "RbBaF6", "space_group": "Pm-3", "property": "magnetic ordering temperature, exchange couplings and magnons", "method": {"name": "r²SCAN linear response, with a classical Monte Carlo", "program": "The DFT code and UppASD 6.0.2", "known_error": "Our tests had too few crystals with such spins to give its error."}, "notes": ["The spins are turned slightly, with all the electrons free to relax, and the energy is mapped on E = −Σ J e·e over pairs of unit vectors, so a positive J favours parallel spins.", "The response is on a k-mesh of 64 points, with 172 empty bands and a smearing of 0.05 eV.", "The Curie–Weiss temperature is much rougher than an ordering temperature, and can have the wrong sign where couplings compete.", "With the same couplings, quantum spins S would have mean-field and Curie–Weiss temperatures (S + 1)/S times as large as these classical ones.", "The remaining notes are on the crystal's structure and ground state.", "Where the moments lie on non-metals, the gap in r²SCAN can be far narrower than a hybrid functional's.", "r²SCAN can choose the wrong magnetic order, or give one to a crystal that really has none."], "caution": "Some of these results are doubtful; see the notes after them.", "structure": {"cell": {"a": 5.133}, "sites": [["Rb", "1a", 0, 0, 0], ["Ba", "1b", 0.5, 0.5, 0.5], ["F", "6f", 0.3087, 0, 0.5]], "relaxed_in": "r²SCAN", "starting_structure": "a calculated one from the Alexandria database"}, "values": {"neel_temperature_K": null}, "ground_state": {"method": "r²SCAN", "program": "dft", "energy_above_hull_meV_per_atom": 0, "magnetic_order": "antiferromagnetic"}, "notes_on_the_results": {"notes": ["None of the figures below is given as a value, since its spins lie on molecules or small clusters, whose atoms turn together, and the model takes each atom for a spin of its own.", "In this calculation it is an insulator. Its spins are F 0.49 μB, with what they induce around them.", "The chief couplings in meV, each with the first atom's number of such neighbours and how their spins lie: F–F +355.0 (1 at 1.96 Å, parallel), +1.7 (1 at 3.17 Å, opposed), +0.1 (8 at 3.17 Å, half opposed), −1.6 (2 at 5.13 Å, opposed), 0.0 (12 at 5.13 Å, 67% opposed).", "All of one atom's couplings add up to: F +357 meV. In such a sum each counts as positive where it favours this order. The model fades them out between 7 and 14 Å, and each sum is of the faded ones, though the chief couplings are given whole. In the model, parallel spins lie 1.4 meV per spin above this order, with the structure held.", "In the model this order is stable against every small turn, so no spiral, canting or other order lies lower.", "In a classical Monte Carlo (UppASD) it is disordered even at a twenty-fifth of the 1380 K of mean field, so no ordering temperature or magnons are given. Its couplings of over a twentieth of the strongest join the spins only into small groups. The Curie–Weiss temperature is +1370 K for these classical spins."]}, "run_times": {"this_property": ["r²SCAN single point with exchange couplings (16 atoms, 4×4×4 k-mesh, spin-polarised): 57 s on 16 vCPUs (AMD EPYC).", "UppASD, classical Heisenberg Monte Carlo temperature scan with the model's ground state and spin waves (12 spins and 2,988 couplings per cell, supercells of some thousands of spins): 6 s on 16 vCPUs (AMD EPYC).", "Together these used 17 vCPU-minutes."]}}